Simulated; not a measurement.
{"formula": "Y2Ni6SiB", "space_group": "R-3m", "property": "optical response and colour of a metal", "method": {"name": "r²SCAN", "program": "dft", "known_error": "In our tests on 21 metals, its reflectance near 633 nm missed the measured one by 4 percentage points in the median, but by 19 to 28 in copper, TiN and AuAl₂, and in an earlier test by 38 in VN."}, "notes": ["The spectrum is that of independent particles, without local fields or spin–orbit coupling. The free electrons' damping isn't calculated, but taken as 0.1 eV. The transitions between bands are smeared by 0.1 eV, and their lifetimes, which would smooth peaks and dips, are left out.", "A reflectance is a flat surface's at normal incidence, and the colour is that of its mirror reflection in daylight. They and ε are means over polarisations. The film is free-standing and has that mean ε, and the sunlight is AM1.5G. The sphere is far smaller than the wavelength, and a value for a range is a mean over photon energy.", "The lowest plasmon is taken as the first energy at which ε₁ rises through zero with an ε₂ under 2, or under 5 if that zero is sharp. The strongest peak of energy loss can lie far higher. Over 8 eV ε₁ often grazes zero, so the plasmon can be many eV wide, and another zero could have counted. Its energy hasn't been tested against measurement."], "values": {"unscreened_plasma_energy_of_free_electrons_eV": 2.52, "polarisation_of_plasmon_and_onset": "none, as they are those of the mean ε", "lowest_plasmon_eV": 15.04, "interband_onset_eV": null, "reflectance_percent": {"450 nm": 49, "550 nm": 52, "633 nm": 60, "650 nm": 61}, "permittivity_at_633_nm": {"ε1": -6.8, "ε2": 14}, "interband_ε2": {"0.5 eV": 63, "0.75 eV": 68, "1 eV": 58, "1.25 eV": 37, "1.5 eV": 26, "2 eV": 14, "3 eV": 9.7, "5 eV": 7.4}, "plasmonic_quality_−ε1/ε2_at_633_nm": 0.48, "colour_CIELAB": {"L*": 78, "a*": 4, "b*": 4, "C*": 6}, "sunlight_absorbed_by_an_opaque_piece_percent": 38, "daylight_through_a_10_nm_film_percent": 33, "width_of_hyperbolic_range_eV": 0.0, "absorption_of_a_small_sphere_in_water_um2_per_um3": {"400 to 700 nm": 22, "700 to 1350 nm": 4.4}, "mean_interband_ε2_from_800_to_2500_nm": 51}, "structure": {"cell": {"a": 5.334, "c": 16.79}, "sites": [["Y", "6c", 0, 0, 0.2797], ["Ni", "18h", 0.1537, 0.8463, 0.1089], ["Si", "3a", 0, 0, 0], ["B", "3b", 0, 0, 0.5]], "relaxed_in": "r²SCAN", "starting_structure": "a calculated one from the Alexandria database"}, "ground_state": {"method": "r²SCAN", "program": "dft", "energy_above_hull_meV_per_atom": 55, "magnetic_order": "none"}, "notes_on_the_results": {"notes": ["The mean ε₁ first rises through zero at 0.43 eV, but with an ε₂ of 74 that is too damped to count as a plasmon. The lowest zero that is sharp, or has little loss, is the plasmon at 15.04 eV.", "The mean ε₂ of the transitions between bands is already over 1 at 0.3 eV, the lowest energy that is looked at, so no onset is given. A clear window, in which it stays under 1 just above the plasmon, is looked for only where the plasmon lies under 5 eV.", "At 633 nm, depending on the polarisation, it reflects 59% across c and 63% along c, a contrast of 4 points.", "The absorption of a small sphere of it in water has no strong, clear peak between 0.5 and 5 eV, but rises to 58 μm² per μm³ by 5 eV. The sphere's plasmon needs ε₁ near −3.5 and a small ε₂.", "From 6.02 eV to 6.38 eV, ε₁ is negative for one polarisation and positive for another, and that is the widest of several such stretches. But to count as hyperbolic it has to be larger in size than ε₂ in both, and no such range is 0.05 eV wide. Within that stretch it comes nearest at 6.17 eV, where ε is 0.52 + 6.3i across c and −0.67 + 7.6i along c."]}, "run_times": {"this_property": ["r²SCAN single point with independent-particle optics (10 atoms, 448 k-points, 154 bands, k·p interpolation between the k-points): 2.2 min on 4 vCPUs (AMD EPYC)."]}}